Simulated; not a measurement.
{"formula": "PdCrF6", "space_group": "R-3", "property": "magnetocrystalline anisotropy and orbital moments", "method": {"name": "r²SCAN with spin–orbit coupling, by second variation with a local stand-in for r²SCAN's exchange–correlation kernel in the spins' response", "program": "dft", "known_error": "Our tests hardly cover such a crystal, and so don't give its error."}, "notes": ["Orbital moments are means over a site's atoms, within atomic spheres, in second variation, and positive where parallel to the atom's spin.", "With 4d and 5d ions we have set three insulators against measurements, whose sizes are uncertain by a factor of two or three. For SrRu₂O₆ and NaOsO₃ r²SCAN gave the measured easy axis, but a smaller size, by up to about five times, or fifteen with canting left out. For (NH₄)₂ReF₆, with rubidium standing in for its ammonium, it gave about twice the size that a powder's susceptibility suggests, and the other sign.", "The finest k-mesh has 640 points, with 112 empty bands and a smearing of 0.05 eV.", "The anisotropy is for 0 K, and includes the dipolar energy. We haven't tested the orbital moments against measurements.", "The remaining notes are on the crystal's structure and ground state.", "r²SCAN+U can choose the wrong magnetic order, or give one to a crystal that really has none."], "caution": "Some of these results are doubtful; see the notes after them.", "values": {"anisotropy_constant_MJ_per_m3": 0.27, "anisotropy_energy_meV_per_magnetic_atom": 0.082, "easy_axis": "[−0.32 1 −0.09]", "hard_axis": "[1 0.60 −0.17]", "direction_is_clear_of_the_known_error": null, "orbital_moments_μB": {"spins along [−0.32 1 −0.09]": {"Pd": 0.064, "Cr": -0.022}, "spins along [0.93 1 0.57]": {"Pd": 0.071, "Cr": -0.018}}}, "structure": {"cell": {"a": 4.924, "c": 13.676}, "sites": [["Pd", "3a", 0, 0, 0], ["Cr", "3b", 0, 0, 0.5], ["F", "18f", 0.0211, 0.348, 0.0863]], "relaxed_in": "r²SCAN+U (U = 1 eV on Cr)", "starting_structure": "a calculated one from the Open Quantum Materials Database"}, "ground_state": {"method": "r²SCAN+U", "program": "dft", "energy_above_hull_meV_per_atom": 42, "magnetic_order": "antiferromagnetic"}, "notes_on_the_results": {"notes": ["In the calculated order, spins are opposed in 2/3 of the Cr–Pd pairs at 3.64 Å and in 2/3 of the Cr–Cr pairs at 4.92 Å. The real crystal's pattern can be another.", "These values may be far off, even in sign, since it is an insulator whose Pd has 4 of one spin's d orbitals, and 3 of the other's, over 80% full.", "Spin–orbit coupling is added to the collinear state by second variation. In r²SCAN the spin moments within atomic spheres are Pd ±0.64; Cr ±2.23; F ±0.07 and 0.00 μB. This calculation leaves out the U, so its moments and gap differ from the ground state's. The magnetic atoms are taken to be those of Pd and Cr. Without spin–orbit coupling, and on a rough k-mesh, the gap is about 0.7 eV.", "The easiest direction comes out as [−0.32 1 −0.09]. Spins along [0.93 1 0.57] cost 0.082 meV per magnetic atom more, and along [1 0.60 −0.17], the hardest, 0.146. The barrier between the first two is K = 0.274 MJ/m³. In our tests on insulators semilocal functionals have missed by as much as this K, so which direction is easiest is in some doubt. The order has less symmetry than the crystal, and this is for the domain whose spins are reversed by the shortest step along [110] and kept by that along b.", "In meV per magnetic atom, the energy along [0.93 1 0.57] less that along [−0.32 1 −0.09] is made of +0.082 from spin–orbit coupling in second variation and −0.001 from the dipolar fields of every atom's moment, an anion's too (without a sample's shape). Half the change in each element's spin–orbit energy is Pd +0.074, Cr +0.015, F −0.006. That splits what two elements cause together equally between them, and would add up to the first part if second order were exact.", "The DFT code's own check of how the spins respond is poor here, so second variation may be far off a self-consistent result.", "The remaining notes are on the crystal's structure and ground state.", "In its magnetic order, a distortion strains the crystal by up to 2.7% and shifts atoms by up to 0.07 Å, which is averaged out in the structure that is given.", "The crystal has moments on Pd, which has no U, and in our tests on such compounds the gap in r²SCAN+U was typically a third of HSE06's."]}, "run_times": {"this_property": ["r²SCAN single point with force-theorem magnetic anisotropy, 2 runs (16 atoms, 80 k-points, spin-polarised): 35 s and 85 s (640-point k-mesh for the non-self-consistent bands) on 16 vCPUs (AMD EPYC).", "pymatgen, Ewald sums of magnetic dipoles: 1 s on 4 vCPUs (Intel Xeon).", "Together these used 32 vCPU-minutes."]}}